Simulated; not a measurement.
{"material": "amorphous SiO₂/largely crystalline HfO₂ with an oxide layer of 75% Li and 25% Ca", "family": "dipole layers between amorphous silica and largely crystalline hafnia", "design": {"dopant": "Li", "codopant": "Ca", "share": 25}, "added_cations_1e14_per_cm2": {"Ca": 1.81, "Li": 5.44}, "method": "Learned potentials made this structure. NEP89 quenched the two films, and PET-MAD relaxed them, and then, with every mass set to 25 u, melted the middle of the stack at 5000 K, held it at 3200 K for 4.5 ps, cooled it to 1400 K in 9 ps and then to 100 K, and relaxed it. r²SCAN at 500 eV (PAW, Γ point, dipole correction) then relaxed it for up to 12 steps, towards 0.12 eV/Å. Atoms tagged 0 stayed where the potentials put them, and those tagged 2 moved as one body. The undoped stacks' and crystalline oxides' values were calculated beforehand in the DFT code, with the same PAW files. A threshold shift is the vacuum step of a blank, which is the same stack with a layer of HfO₂, less this stack's.", "check_against_measurements": "This method missed its check: for six elements, differences between mean shifts were 0.32 V off, where 0.25 was allowed and predicting no change gives 0.44. That supports a large change's direction, and not its size. The other quantities are unchecked. No measured shift was compared for Ca. No measured shift was compared for Li.", "limits": "There is no silicon channel, gate metal or fixed charge, and the layer was put at the interface by hand. The potentials have no explicit long-range electrostatics. PET-MAD's energies favour large dipoles more than r²SCAN's do, so it probably exaggerates differences between layers. The slab's free faces can set its gap. The melt's height is fixed by an assumed volume for each oxide, which the added thickness mostly repeats.", "note": "This is one small glass. Its step scatters from glass to glass by 0.6 to 1.2 V, depending on the layer, so only the mean of many is a prediction. A state's shares are as the DFT code divides it among the atoms, and another division would give other shares.", "zero_of_the_shifts": "The blank only adds HfO₂ to HfO₂, which should shift nothing, yet its vacuum step lies 0.26 ± 0.05 V from that of the stack with no layer, for an unknown cause. So the zero of these shifts is unsure by about that much, and those from the blank were mostly more negative than the measured ones.", "threshold_shift_of_all_cells_V": {"mean": -0.872, "standard_error": 0.086, "cells": 127, "mean_from_the_stack_with_no_layer": -0.613}, "r2SCAN": {"vacuum_step_hafnia_less_silica_eV": -1.044, "slab_gap_eV": 4.371, "highest_filled_state_shares": {"O": 0.94, "Si": 0.04, "Hf": 0.0, "Li": 0.01, "Ca": 0.01}, "lowest_empty_state_shares": {"O": 0.4, "Si": 0.0, "Hf": 0.59, "Li": 0.0, "Ca": 0.0}, "threshold_shift_V": -0.481, "largest_force_left_eV_per_angstrom": 0.104, "dopants": {"Ca": {"effective_coordination_number": 4.44, "oxygen_bond_angstrom": 2.351, "share_of_its_oxygens_on_Si": 0.55, "share_of_its_oxygens_on_Hf": 0.55}, "Li": {"effective_coordination_number": 2.74, "oxygen_bond_angstrom": 1.932, "share_of_its_oxygens_on_Si": 0.86, "share_of_its_oxygens_on_Hf": 0.29}}, "Si_O_Si_bridges": 41, "oxygens_on_one_Si": 14, "O_O_bonds": 0}, "structure_from_the_learned_potentials": {"cell_angstrom": [10.5, 10.5, 28.0], "elements": "O Si Si O O O Si O O O O Si O Si Si O Si Si O O O Si Si O O O O O O O O O Si O O O Si Si O O O Si O O O O Si O Si O Si O O O O Si O O Si Si O O Si Si O O Si O Si O O O Hf O O Hf O O Hf O O O Hf Hf Hf O O Hf O O Hf O O Hf O O O Hf O O O O O O Hf Hf O O O O O O O O O O O Hf Hf O O O O O O Hf Hf O O Hf O O Hf Hf Hf O O O O Hf O Hf Hf Hf O O Li O Li O Li Ca Li Ca Li O Li", "tags": "1101111001111010111110111011011110010100000000110000011001111100100100001221221122211221221112221111111221112112122212211121221222112222211112211111111111111", "positions_angstrom": [[1.489, 2.482, 9.655], [1.702, 8.042, 9.545], [0.545, 3.571, 8.984], [7.4, 2.434, 15.057], [0.092, 4.668, 10.137], [6.874, 3.087, 12.57], [3.466, 3.616, 13.44], [4.433, 6.752, 5.397], [5.133, 9.379, 5.893], [0.437, 7.447, 10.345], [4.844, 5.54, 9.643], [10.073, 6.098, 10.666], [4.098, 4.278, 14.81], [8.955, 9.348, 7.033], [3.812, 9.451, 11.232], [5.259, 4.156, 5.453], [2.233, 8.708, 15.164], [9.358, 5.898, 13.857], [9.127, 9.782, 13.089], [5.129, 1.946, 10.123], [6.03, 5.723, 12.565], [8.358, 6.497, 8.287], [2.447, 0.678, 13.203], [4.403, 3.74, 12.094], [0.91, 0.812, 12.749], [4.256, 7.725, 7.834], [8.691, 6.363, 9.856], [0.659, 8.426, 15.337], [6.817, 6.023, 8.211], [3.08, 2.056, 13.855], [0.212, 5.849, 14.776], [4.071, 8.184, 12.102], [5.72, 0.596, 9.589], [9.848, 2.943, 8.009], [9.446, 10.3, 8.247], [3.371, 0.389, 11.919], [4.066, 5.213, 5.831], [9.8, 0.576, 12.475], [5.896, 3.523, 7.863], [5.955, 1.586, 5.938], [10.474, 4.151, 5.72], [6.244, 3.152, 6.317], [1.408, 8.662, 8.07], [2.59, 8.597, 5.83], [10.284, 9.016, 6.108], [8.441, 7.936, 7.607], [5.984, 4.279, 11.908], [7.379, 0.814, 9.709], [6.064, 0.06, 6.551], [7.864, 3.404, 6.131], [1.165, 8.214, 6.537], [2.559, 4.74, 5.383], [1.379, 4.453, 7.886], [8.226, 8.936, 10.311], [9.768, 0.571, 10.792], [1.242, 4.994, 6.335], [0.971, 6.608, 6.366], [2.601, 6.687, 9.509], [8.064, 2.958, 13.706], [8.7, 10.314, 9.757], [5.168, 9.796, 10.397], [6.691, 4.186, 10.369], [9.262, 3.897, 6.795], [3.867, 6.323, 8.624], [2.434, 9.281, 10.276], [5.434, 0.229, 8.051], [4.122, 8.143, 6.236], [9.708, 6.155, 12.239], [6.134, 4.733, 8.924], [9.126, 5.378, 7.437], [7.634, 10.082, 6.394], [3.843, 5.244, 7.43], [2.081, 5.386, 15.122], [5.592, 7.673, 20.8], [5.591, 10.397, 20.607], [0.354, 2.338, 17.376], [9.092, 7.673, 20.799], [7.344, 5.187, 22.561], [0.084, 7.513, 17.118], [7.085, 3.779, 18.227], [9.094, 10.396, 20.607], [0.341, 2.746, 22.611], [9.092, 3.894, 22.188], [9.072, 4.876, 18.464], [7.542, 2.16, 17.036], [3.841, 5.188, 22.562], [9.09, 2.422, 20.799], [3.971, 7.638, 17.331], [3.841, 7.996, 22.614], [7.341, 2.745, 22.617], [9.121, 10.133, 18.478], [0.352, 1.018, 18.985], [0.452, 9.02, 18.396], [9.093, 9.143, 22.19], [0.342, 7.995, 22.613], [0.343, 10.438, 22.564], [3.083, 7.303, 14.954], [2.079, 4.935, 18.463], [8.407, 7.124, 14.247], [7.341, 9.021, 18.805], [7.305, 6.271, 18.975], [8.905, 8.764, 16.843], [1.928, 1.159, 16.932], [0.341, 5.188, 22.562], [2.092, 3.893, 22.188], [7.29, 7.607, 17.39], [3.835, 6.331, 18.957], [5.73, 1.207, 16.97], [7.342, 10.436, 22.564], [3.848, 1.013, 18.943], [2.131, 4.501, 13.291], [9.094, 5.147, 20.604], [5.583, 6.231, 16.919], [2.093, 10.396, 20.607], [5.592, 5.147, 20.605], [5.592, 2.422, 20.801], [7.445, 1.037, 18.91], [5.592, 3.894, 22.188], [7.341, 6.558, 21.088], [8.946, 6.276, 17.036], [9.246, 0.986, 16.966], [0.259, 6.263, 18.878], [2.092, 2.422, 20.799], [9.121, 1.961, 13.004], [3.842, 2.746, 22.614], [3.842, 1.307, 21.09], [5.503, 4.962, 18.53], [7.342, 7.995, 22.615], [2.091, 5.147, 20.605], [2.092, 9.143, 22.189], [8.674, 4.432, 13.923], [5.644, 8.785, 16.923], [0.341, 6.557, 21.087], [5.593, 9.144, 22.19], [0.34, 1.307, 21.089], [2.092, 7.674, 20.797], [3.842, 10.437, 22.565], [1.705, 3.91, 16.531], [3.861, 3.896, 18.176], [2.216, 10.317, 18.438], [2.715, 9.142, 16.67], [7.341, 1.308, 21.09], [3.841, 6.558, 21.087], [5.588, 10.318, 18.453], [2.052, 6.454, 17.06], [0.437, 3.74, 18.83], [1.112, 0.761, 10.126], [9.219, 3.511, 16.971], [3.382, 2.521, 10.268], [2.605, 9.946, 14.219], [9.365, 8.841, 14.7], [7.778, 8.039, 12.207], [4.456, 6.517, 11.761], [3.774, 2.348, 16.475], [7.038, 2.342, 10.712], [3.891, 9.005, 18.786], [5.548, 5.619, 14.512]]}, "structure_after_r2SCAN": {"cell_angstrom": [10.5, 10.5, 28.0], "elements": "O Si Si O O O Si O O O O Si O Si Si O Si Si O O O Si Si O O O O O O O O O Si O O O Si Si O O O Si O O O O Si O Si O Si O O O O Si O O Si Si O O Si Si O O Si O Si O O O Hf O O Hf O O Hf O O O Hf Hf Hf O O Hf O O Hf O O Hf O O O Hf O O O O O O Hf Hf O O O O O O O O O O O Hf Hf O O O O O O Hf Hf O O Hf O O Hf Hf Hf O O O O Hf O Hf Hf Hf O O Li O Li O Li Ca Li Ca Li O Li", "tags": "1101111001111010111110111011011110010100000000110000011001111100100100001221221122211221221112221111111221112112122212211121221222112222211112211111111111111", "positions_angstrom": [[1.499, 2.48, 9.642], [1.707, 8.028, 9.532], [0.545, 3.571, 8.984], [7.448, 2.416, 14.947], [0.093, 4.664, 10.142], [6.979, 3.15, 12.51], [3.576, 3.627, 13.305], [4.433, 6.752, 5.397], [5.133, 9.379, 5.893], [0.448, 7.45, 10.349], [4.846, 5.532, 9.641], [10.081, 6.102, 10.657], [4.203, 4.278, 14.676], [8.955, 9.348, 7.033], [3.836, 9.437, 11.166], [5.259, 4.156, 5.453], [2.437, 8.674, 14.985], [9.431, 5.904, 13.85], [9.194, 9.784, 13.068], [5.175, 1.93, 10.119], [6.146, 5.793, 12.531], [8.358, 6.497, 8.287], [2.54, 0.685, 13.109], [4.528, 3.802, 11.994], [0.976, 0.798, 12.758], [4.256, 7.725, 7.834], [8.705, 6.366, 9.848], [0.866, 8.39, 15.142], [6.817, 6.023, 8.211], [3.192, 2.07, 13.715], [0.342, 5.856, 14.676], [4.045, 8.188, 12.073], [5.755, 0.574, 9.586], [9.848, 2.943, 8.009], [9.446, 10.3, 8.247], [3.394, 0.407, 11.782], [4.066, 5.213, 5.831], [9.873, 0.57, 12.446], [5.896, 3.523, 7.863], [5.955, 1.586, 5.938], [10.474, 4.151, 5.72], [6.244, 3.152, 6.317], [1.408, 8.662, 8.07], [2.59, 8.597, 5.83], [10.284, 9.016, 6.108], [8.441, 7.936, 7.607], [6.096, 4.351, 11.868], [7.41, 0.795, 9.717], [6.064, 0.06, 6.551], [7.864, 3.404, 6.131], [1.165, 8.214, 6.537], [2.559, 4.74, 5.383], [1.379, 4.453, 7.886], [8.259, 8.924, 10.321], [9.836, 0.541, 10.771], [1.242, 4.994, 6.335], [0.971, 6.608, 6.366], [2.59, 6.666, 9.493], [8.155, 2.972, 13.638], [8.732, 10.3, 9.765], [5.219, 9.756, 10.373], [6.763, 4.212, 10.33], [9.262, 3.897, 6.795], [3.867, 6.323, 8.624], [2.457, 9.271, 10.226], [5.434, 0.229, 8.051], [4.122, 8.143, 6.236], [9.705, 6.188, 12.227], [6.134, 4.733, 8.924], [9.126, 5.378, 7.437], [7.634, 10.082, 6.394], [3.843, 5.244, 7.43], [2.22, 5.369, 14.963], [5.81, 7.584, 20.585], [5.809, 10.307, 20.391], [0.552, 2.265, 17.165], [9.31, 7.583, 20.583], [7.562, 5.097, 22.346], [0.313, 7.442, 16.936], [7.293, 3.701, 18.061], [9.312, 10.307, 20.392], [0.559, 2.657, 22.396], [9.31, 3.804, 21.973], [9.277, 4.791, 18.265], [7.738, 2.075, 16.89], [4.059, 5.098, 22.346], [9.308, 2.333, 20.583], [4.184, 7.568, 17.122], [4.059, 7.906, 22.398], [7.559, 2.656, 22.401], [9.34, 10.05, 18.265], [0.56, 0.944, 18.769], [0.67, 8.947, 18.21], [9.311, 9.054, 21.975], [0.56, 7.906, 22.398], [0.561, 10.348, 22.348], [3.283, 7.266, 14.78], [2.284, 4.847, 18.26], [8.469, 7.112, 14.291], [7.56, 8.932, 18.558], [7.493, 6.206, 18.742], [9.147, 8.689, 16.647], [2.136, 1.101, 16.725], [0.559, 5.098, 22.346], [2.31, 3.804, 21.972], [7.518, 7.523, 17.126], [4.066, 6.256, 18.741], [5.932, 1.107, 16.794], [7.56, 10.346, 22.348], [4.056, 0.936, 18.729], [2.24, 4.503, 13.127], [9.312, 5.057, 20.388], [5.788, 6.128, 16.653], [2.311, 10.306, 20.391], [5.81, 5.058, 20.39], [5.81, 2.333, 20.586], [7.665, 0.949, 18.713], [5.81, 3.804, 21.973], [7.559, 6.469, 20.872], [9.183, 6.195, 16.86], [9.445, 0.905, 16.75], [0.487, 6.181, 18.677], [2.31, 2.332, 20.583], [9.207, 1.971, 12.941], [4.06, 2.657, 22.399], [4.06, 1.217, 20.874], [5.716, 4.9, 18.312], [7.56, 7.905, 22.4], [2.309, 5.057, 20.39], [2.31, 9.053, 21.974], [8.781, 4.426, 13.917], [5.85, 8.696, 16.702], [0.559, 6.468, 20.872], [5.811, 9.054, 21.975], [0.558, 1.218, 20.873], [2.309, 7.584, 20.582], [4.06, 10.348, 22.349], [1.868, 3.867, 16.339], [4.075, 3.828, 17.959], [2.427, 10.253, 18.234], [2.904, 9.071, 16.504], [7.559, 1.218, 20.874], [4.059, 6.469, 20.872], [5.799, 10.208, 18.243], [2.268, 6.391, 16.878], [0.645, 3.653, 18.633], [1.156, 0.742, 10.054], [9.409, 3.427, 16.781], [3.413, 2.516, 10.14], [2.81, 9.965, 14.112], [9.533, 8.861, 14.648], [7.809, 8.046, 12.23], [4.48, 6.514, 11.814], [3.993, 2.267, 16.292], [7.038, 2.35, 10.678], [4.109, 8.921, 18.584], [5.671, 5.652, 14.57]]}, "run_times": ["melt and quench of 2 cells with the learned potential PET-MAD, 64 runs (157 atoms): 1,968 to 5,883 s each on 4 vCPUs (AMD EPYC, Intel Xeon).", "r²SCAN relaxation, 127 runs (157 atoms): 94 to 970 s each on 16 vCPUs (AMD EPYC, Intel Xeon).", "HSE06 single point, 4 runs (157 atoms): 369 to 795 s each on 16 vCPUs (AMD EPYC, Intel Xeon)."]}